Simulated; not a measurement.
{"formula": "Li2Mn(AsO4)(CO3)", "space_group": "P2_1/m", "property": "refractive index and optical absorption", "method": {"name": "r²SCAN+U by independent particles, moved to HSE06's gap, without excitons, local fields, phonons or spin–orbit coupling", "program": "dft", "known_error": "We have no test on magnets, and in our tests on 54 other crystals with direct gaps over 1.2 eV, it missed the refractive index measured below the gap by 3% on average."}, "notes": ["In a magnet one shift for all transitions is crude, and those within an ion's own shell, which colour many such crystals, are missing.", "The onsets share the error of HSE06's gap. In our tests on 44 magnetic insulators of 3d metals, HSE06 missed the measured gap, mostly an edge of absorption, by 0.7 eV on average, and was usually too wide.", "The remaining notes are on the crystal's structure and ground state.", "In our tests on oxides, the gap in r²SCAN with a U missed measured ones by 0.5 eV on average, and was about as often too wide as too narrow.", "r²SCAN+U can choose the wrong magnetic order, or give one to a crystal that really has none."], "caution": "Some of these results are doubtful; see the notes after them.", "values": {"refractive_index_at_long_wavelengths": 1.73, "electronic_permittivity": 3.01, "refractive_index_at_589_nm": 1.78, "refractive_index_at_589_nm_by_polarisation": {"at 14° from a": 1.68, "along b": 1.79, "at 16° from c": 1.87}, "birefringence_at_long_wavelengths": 0.161, "birefringence_at_589_nm": 0.192, "abbe_number": 18, "onset_of_direct_absorption_at_1_per_μm_eV": 3.09, "onset_above_band_gap_eV": 0.15, "onset_of_direct_absorption_at_10_per_μm_eV": 4.66, "direct_absorption_at_589_nm_per_μm": 0, "efficiency_of_an_ideal_solar_cell_0.5_μm_thick_by_direct_absorption_percent": 3.0}, "structure": {"cell": {"a": 5.138, "b": 6.374, "c": 8.578, "beta": 91.87}, "sites": [["Li", "4f", 0.2078, 0.0222, 0.2951], ["Mn", "2e", 0.7739, 0.25, 0.1595], ["C", "2e", 0.7096, 0.25, 0.4529], ["As", "2e", 0.2982, 0.25, 0.9296], ["O", "2e", 0.185, 0.25, 0.1108], ["O", "2e", 0.4993, 0.25, 0.369], ["O", "2e", 0.6295, 0.25, 0.9507], ["O", "2e", 0.7231, 0.25, 0.5996], ["O", "2e", 0.9269, 0.25, 0.3734], ["O", "4f", 0.1965, 0.0461, 0.8199]], "relaxed_in": "r²SCAN+U (U = 1.7 eV on Mn)", "starting_structure": "a calculated one from the Materials Project"}, "ground_state": {"method": "r²SCAN+U", "program": "dft", "energy_above_hull_meV_per_atom": 39, "magnetic_order": "antiferromagnetic"}, "notes_on_the_results": {"notes": ["Every transition is moved up by 1.49 eV, which makes the least direct gap 3.08 eV, as in HSE06. The band gap in HSE06 is 2.94 eV, and without phonons nothing is absorbed between the two.", "The transition across r²SCAN+U's least direct gap is forbidden or nearly so: its Kane energy 2|p|²/m is under 0.01 eV. No transition at that point up to 3.0 eV higher has a mean Kane energy of 1 eV.", "Some polarisation reaches 1 per μm at 3.08 eV, but from 3.69 to 3.84 eV none does, and only at 4.79 eV do they all. The first polarisation lies along b and the last at 17° from a, 90° apart. In between, the strongest absorption falls back to 0.00 per μm, at 3.76 eV.", "Up to 10 eV, the mean ε₂, smoothed by 0.1 eV, has peaks of 0.91 at 3.3 eV, 1.1 at 5.3 eV, 2.2 at 6.8 eV and 3.6 at 9.5 eV.", "The mean indices, the absorption, its onsets and the efficiency are from n and k averaged over the three principal polarisations, whose permittivities are the eigenvalues of the complex tensor. The electronic permittivity is the mean of those eigenvalues in the static limit, and so needn't be the mean index squared.", "Sunlight (AM1.5G) offers 2.2 mA/cm² above the band gap of 2.94 eV, of which a film 500 nm thick on a mirror, with no reflection at its front, absorbs 1.2 by direct transitions. With only the radiative loss of a perfect absorber with that gap, a film's efficiency would be 3.0%.", "A weaker band lies below the main absorption, and the onset at 1 per μm may be either's."]}, "run_times": {"this_property": ["HSE06 single point with band energies (48 atoms, 18 k-points, bands at 6 k-points, spin-polarised): 48 s on 32 vCPUs (Intel Xeon).", "r²SCAN+U single point with independent-particle optics (48 atoms, 72 k-points, 312 bands, k·p interpolation between the k-points, spin-polarised): 3.1 min on 16 vCPUs (Intel Xeon).", "r²SCAN+U single point with independent-particle optics (48 atoms, 72 k-points, 1 k-point for the optics, 85 empty bands, spin-polarised): 2.9 min on 16 vCPUs (Intel Xeon).", "Together these used 2.0 vCPU-hours."]}}